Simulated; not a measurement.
{"formula": "PbCO3", "space_group": "Pnma", "property": "band gap under pressure", "method": {"name": "r²SCAN, from cells of slightly less and more volume with the shape and atoms relaxed, at 0 K", "program": "dft", "known_error": "In our tests of r²SCAN on nine mostly stiff crystals without moments, the gap's dE/d ln V was on average 1.0 eV from the measured one and its dE/dP 7 meV per GPa, though a soft crystal's error per GPa can be many times that."}, "notes": ["The slopes leave out spin–orbit coupling, which can change them.", "The remaining notes are on the crystal's structure and ground state.", "The gap in r²SCAN is typically 20 to 30% too narrow, by our tests.", "With spin–orbit coupling a gap in r²SCAN is usually too narrow, so it needn't be nearer the real one than the gap without."], "caution": "Some of these results are doubtful; see the notes after them.", "structure": {"cell": {"a": 6.095, "b": 5.189, "c": 8.529}, "sites": [["Pb", "4c", 0.2459, 0.25, 0.0831], ["C", "4c", 0.0886, 0.25, 0.7397], ["O", "4c", 0.097, 0.25, 0.5887], ["O", "8d", 0.0906, 0.0351, 0.8154]], "relaxed_in": "r²SCAN", "starting_structure": "a measured one from the Crystallography Open Database"}, "values": {"gap_slope_with_pressure_meV_per_GPa": null, "gap_slope_with_log_volume_eV": null, "least_direct_gap_slope_with_log_volume_eV": null, "hydrostatic_bulk_modulus_GPa": 61.2}, "measured": ["The measured bulk modulus is 63 ± 3 GPa (quoted by Biedermann et al., High Pressure Research, 2017).", "Crystals usually soften as they warm, so a modulus that is measured at room temperature tends to lie below the true one at 0 K."], "ground_state": {"method": "r²SCAN", "program": "dft", "energy_above_hull_meV_per_atom": 0, "band_gap_eV": 3.82, "band_gap_with_spin_orbit_eV": 3.55, "magnetic_order": "none"}, "notes_on_the_results": {"notes": ["With 2% less and more volume (steps of 0.02 in ln V), and the shape and atoms relaxed, the pressure changes by +1.27 and −1.17 GPa, which is a bulk modulus of 61.2 GPa. Each 1% of volume changes a by 0.71%, b by 0.18% and c by 0.12%.", "The r²SCAN gap changes by −100 meV when squeezed and by +82 meV when stretched. Those make no single slope. The squeezed side alone gives a dE/d ln V of 5.01 eV and the stretched side 4.12, and neither counts as a result.", "The least direct gap changes by −106 meV when squeezed and by +19 meV when stretched. Those make no single slope. The squeezed side alone gives a dE/d ln V of 5.31 eV and the stretched side 0.97, and neither counts as a result."]}, "run_times": {"this_property": ["r²SCAN relaxation in a fixed cell, 6 runs (20 atoms, 144 k-points): from 12 s (1 step) to 28 s (5 steps) on 16 vCPUs (AMD EPYC), summing to 2.0 min.", "r²SCAN single point with band energies, 3 runs (20 atoms, 36 k-points, bands at 46 k-points): 7 to 11 s each on 16 vCPUs (AMD EPYC), summing to 27 s.", "Together these used 39 vCPU-minutes."]}}